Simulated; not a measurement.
{"formula": "NaAgAs2O6", "space_group": "C2/c", "property": "band gap", "method": {"name": "HSE06, without phonons or spin–orbit coupling, but for the values that name the coupling", "program": "dft", "known_error": "In our tests on 80 compounds of Cu or Ag, HSE06 missed the measured gap by 0.35 eV on average, and was usually too narrow."}, "notes": ["Coordinates of k are in the reciprocal axes of the conventional cell."], "values": {"band_gap_eV": 2.98, "gap_type": "indirect", "valence_top_at": "zone-boundary point k = (1, 0, 0)", "conduction_bottom_at": "Γ", "least_direct_gap_eV": 3.04, "least_direct_gap_at": "Γ", "band_gap_with_spin_orbit_eV": 2.95}, "structure": {"cell": {"a": 10.705, "b": 9.994, "c": 5.275, "beta": 104}, "sites": [["Na", "4e", 0, 0.1008, 0.25], ["Ag", "4e", 0, 0.7202, 0.25], ["As", "8f", 0.2139, 0.4101, 0.2528], ["O", "8f", 0.1286, 0.0808, 0.6677], ["O", "8f", 0.1388, 0.2685, 0.1598], ["O", "8f", 0.1475, 0.4692, 0.5089]], "relaxed_in": "r²SCAN", "starting_structure": "a calculated one from the Alexandria database"}, "ground_state": {"method": "r²SCAN", "program": "dft", "energy_above_hull_meV_per_atom": 18, "band_gap_eV": 1.71, "magnetic_order": "none"}, "notes_on_the_results": {"notes": ["The gap with spin–orbit coupling is HSE06's, less the 0.03 eV that the coupling takes from the gap in r²SCAN on this structure."]}, "run_times": {"this_property": ["HSE06 single point with band energies (20 atoms, 45 k-points, bands at 6 k-points): 22 s on 16 vCPUs (AMD EPYC).", "r²SCAN+SOC single point with band energies (20 atoms, 40 k-points, with a search for the band edges over many further k-points): 24 s on 16 vCPUs (Intel Xeon).", "Together these used 12 vCPU-minutes.", "Of these, the runs added for a study of the band edges with spin–orbit coupling (methods run: r²SCAN+SOC) used 6.4 vCPU-minutes.", "A calculation may also rest on runs that weren't added for it."]}}